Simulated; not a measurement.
{"formula": "ZrCoBi", "space_group": "F-43m", "property": "point defect", "of": {"defect": "Te on Bi's site"}, "method": {"name": "DD-RSH-CAM supercell at one k-point, with the atoms held where r²SCAN left them after a search in PBEsol, and corrected for its size", "program": "VASP 6.6.1, with our DFT code for the band gap and the permittivities, and pydefect 0.10.1 for the correction", "known_error": "Seventeen donors' levels were 0.19 eV from measured ones on average, but the six deeper than 0.1 eV were 0.4 off and the worst 1.7."}, "notes": ["Charges from +1 to −1 were calculated, in a supercell of 48 atoms whose images lie 10.7 Å apart. There, at one mean-value k-point, away from Γ, VASP relaxed eight defect structures with PBEsol, and then, with r²SCAN, the best at each charge that the defect held. A relaxation stops, often at its first step in the second functional, once it is predicted to gain under 4 meV more in the first or 8 meV in the second, and that gain is counted. One that runs out of steps may have up to 50 meV left. The size correction (after Kumagai and Oba) uses a static permittivity of 28."], "caution": "Some of these results are doubtful; see the notes after them.", "structure": {"cell": {"a": 6.184}, "sites": [["Zr", "4a", 0, 0, 0], ["Co", "4c", 0.25, 0.25, 0.25], ["Bi", "4b", 0.5, 0.5, 0.5]], "relaxed_in": "r²SCAN", "starting_structure": "a calculated one from the Materials Project"}, "values": {"stable_charges": null, "transition_levels": null}, "ground_state": {"method": "r²SCAN", "program": "our DFT code", "energy_above_hull_meV_per_atom": 0, "magnetic_order": "none"}, "notes_on_the_results": {"notes": ["VASP then ran DD-RSH-CAM on two of the defect's structures and on the perfect cell, with the atoms held. Those are the states that were stable in r²SCAN or might become so, and the hybrid hasn't tested any other charge. The valence-band top is the perfect cell's highest level, moved by r²SCAN's step from its k-point to the true top, and the gap of 1.0 eV is DD-RSH-CAM's by our DFT code. These values leave out spin–orbit coupling, which narrows the ground state's gap by 0.03 eV. DD-RSH-CAM's share of exact exchange falls from 100% at short range to 5% at long range, which is the inverse of the crystal's electronic permittivity, and is half way between at 0.3 Å. Where a band edge is made of d levels whose shell isn't full, DD-RSH-CAM's gap can be far too wide: by 1 to 3 eV in the monoxides from MnO to NiO (Liu et al., 2020, J. Phys.: Condens. Matter 32, 015502). In our tests it is 0.7 eV too wide in TiO₂, whose shell is empty, and in LiCoO₂, whose cobalt has no moment, it is 6.5 eV where HSE06 gives 4.2.", "Its levels in DD-RSH-CAM aren't settled, since not every run finished soundly.", "Counting from the valence-band top, the study from r²SCAN's energies, in HSE06's gap of 1.3 eV, has (+1/0) shallow, about 0.026 eV from the conduction-band bottom by a hydrogen-like model.", "These further numbers aren't settled. DD-RSH-CAM has only a state at a charge of +1, and so no level.", "The remaining notes are on the crystal's structure and ground state.", "Spin–orbit coupling narrows the gap in r²SCAN little, if at all. In our tests on such compounds of Pb, Bi or Po, that gap was typically 20 to 30% narrower than HSE06's, which may itself be too wide."]}, "run_times": {"this_property": ["Our DFT code, r²SCAN DFPT permittivity and Born charges with their ground state (3 atoms, 6×6×6 k-mesh, further k-points of its own for the field's response): 10 s on 4 vCPUs (AMD EPYC).", "Our DFT code, RPA@r²SCAN dielectric matrix at one q-point with its ground state (3 atoms, 2×2×2 k-mesh, 531 empty bands, 150 eV screening cutoff): 4 s on 4 vCPUs (AMD EPYC).", "Our DFT code, DD-RSH-CAM single point (3 atoms, 6×6×6 k-mesh): 15 s on 16 vCPUs (AMD EPYC).", "Our DFT code, DD-RSH-CAM's screened stand-in single point with band energies (3 atoms, 6×6×6 k-mesh, bands at 2 k-points): 25 s on 16 vCPUs (AMD EPYC).", "Our DFT code, r²SCAN single point (3 atoms, 6×6×6 k-mesh): 4 s on 4 vCPUs (AMD EPYC).", "Our DFT code, HSE06 single point with band energies (3 atoms, 6×6×6 k-mesh, bands at 2 k-points): 18 s on 16 vCPUs (AMD EPYC).", "Our DFT code, r²SCAN single point with band energies (3 atoms, 7×7×7 k-mesh, bands at 4 k-points): 5 s on 4 vCPUs (AMD EPYC).", "Our DFT code, r²SCAN DFPT Γ-point phonons, permittivity and Born charges with their ground state (3 atoms, 6×6×6 k-mesh, further k-points of its own for the field's response): 10 s on 4 vCPUs (AMD EPYC).", "pydefect, finite-size charge corrections, 8 runs: 2 s each on 4 vCPUs, summing to 16 s.", "Its runs, timed or not, include those on the perfect crystal, and the semilocal search for the defect's structures."]}}